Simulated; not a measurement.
{"formula": "Rb2Np3RuO12", "space_group": "P-1", "property": "magnetic ground state among collinear orders", "method": {"name": "r²SCAN+U (U = 1 eV on Np)", "program": "dft", "known_error": "Our tests don't give its error for the magnetic order of a compound of Np or Pu, and it can choose the wrong order, or give one to a crystal that really has none."}, "notes": ["The moments are spins alone, and a site's is that within a sphere whose radius is about 0.4 of its atom's shortest bond. That holds only a third to three quarters of a 4d or 5d ion's spin.", "A label such as Np3 counts that element's sites, in the structure's order.", "The values with spin–orbit coupling rest on a further run, with no atom moved and the spins started along c. All the others leave it out. A small change in an actinide's spin doesn't show that the coupling matters little.", "The moments on neptunium are the spins alone, without the orbital moment, which opposes the spin and is usually as large or larger. The real moments on neptunium, and their order, may be quite different, or they may vanish.", "With spin–orbit coupling a gap in r²SCAN+U is usually too narrow, so it needn't be nearer the real one than the gap without.", "The magnetic orders were compared without spin–orbit coupling, which is strong on Ru, and can change which is lowest."], "caution": "Some of these results are doubtful; see the notes after them.", "values": {"magnetic_order": "ferrimagnetic", "kind_of_order_is_decided_in_this_method": false, "net_moment_μB_per_formula_unit": 3.0, "magnetisation_T": 0.11, "site_moments_μB": {"Np3": 1.1, "Np2": 0.99, "Np1": -1.03, "Ru": 1.03, "O3": 0.07, "O4": 0.07, "O6": -0.04, "O5": -0.06, "O2": -0.03}, "with_spin_orbit": {"sizes_of_spin_moments_μB": {"Np": {"from": 0.91, "to": 1.02}, "Ru": 1.03}, "net_spin_moment_μB_per_formula_unit": 2.92}, "without_it_on_the_same_k_points": {"sizes_of_spin_moments_μB": {"Np": {"from": 0.99, "to": 1.1}, "Ru": 1.03}, "net_spin_moment_μB_per_formula_unit": 3.0}, "list_of_orders": [{"order": "spins opposed in half of the Np–Ru pairs at 3.71 Å, none at 3.74 Å, 2/3 of the Np–Np pairs at 3.90 Å, none at 6.32 Å and half at 6.36 Å", "energy_meV_per_magnetic_atom": -5.0}, {"order": "the ground state's order (spins opposed in half of the Np–Ru pairs at 3.71 Å, none at 3.74 Å, 2/3 of the Np–Np pairs at 3.90 Å, all at 6.32 Å and half at 6.36 Å)", "energy_meV_per_magnetic_atom": -4.7}, {"order": "spins opposed in all of the Np–Ru pairs at 3.71 Å, none at 3.74 Å, 2/3 of the Np–Np pairs at 3.90 Å, none at 6.32 Å and all at 6.36 Å", "energy_meV_per_magnetic_atom": -3.3}, {"order": "parallel spins", "energy_meV_per_magnetic_atom": 0}, {"order": "Np opposed to Ru (spins opposed in all of the Np–Ru pairs at 3.71 Å, all at 3.74 Å, none of the Np–Np pairs at 3.90 Å, none at 6.32 Å and none at 6.36 Å)", "energy_meV_per_magnetic_atom": 16.4}]}, "structure": {"cell": {"a": 7.449, "b": 7.451, "c": 7.479, "alpha": 63.16, "beta": 63.05, "gamma": 63.4}, "sites": [["Rb", "2i", 0.1173, 0.6442, 0.6435], ["Np", "1a", 0, 0, 0], ["Np", "1e", 0.5, 0.5, 0], ["Np", "1f", 0.5, 0, 0.5], ["Ru", "1d", 0.5, 0, 0], ["O", "2i", 0.1661, 0.0523, 0.6878], ["O", "2i", 0.192, 0.662, 0.0652], ["O", "2i", 0.1943, 0.0752, 0.0445], ["O", "2i", 0.4268, 0.9489, 0.2937], ["O", "2i", 0.4404, 0.3013, 0.3464], ["O", "2i", 0.4433, 0.3081, 0.9344]], "relaxed_in": "r²SCAN+U (U = 1 eV on Np)", "starting_structure": "a calculated one from the Alexandria database"}, "ground_state": {"method": "r²SCAN+U", "program": "dft", "energy_above_hull_meV_per_atom": 54}, "notes_on_the_results": {"notes": ["By their coarse meshes of k-points, the list's energies can be several meV off.", "The crystal's relaxation began in space group R-3m with 18 atoms in the primitive cell, and didn't keep that symmetry.", "The magnetic order is undecided, since the order that was lowest in rougher runs has no final run on this structure. The values are for the lowest that has one. Spins are opposed in all of the Np1–Ru pairs at 3.72 Å and in none of the Np2–Ru pairs at 3.73 Å. The pairs that O bridges at over 140° are Np–O–Ru at 3.73 Å (140 to 141°), 1/3 opposed.", "This is the lowest state found from 15 collinear starts. The list's distances and energies, per Np or Ru atom, are from rougher runs with fewer k-points, on the structure to which parallel spins first relaxed. With the two compared states relaxed and with the full k-points, this state lies 6.6 meV per Np or Ru atom below parallel spins. The order that is lowest in the list ends 9.4 meV per Np or Ru atom above this one. It seems to lack the change of structure that this one has. So that difference may be no coupling of the spins, and the pattern of the opposed spins is in doubt. The list leaves out further states, from −2.2 up.", "Parallel spins gain 7.8 meV per Np or Ru atom by a distortion that changes the crystal's symmetry, to which an opposed order led, and the comparison allows for that. Much of that gain may come from another filling of the f orbitals, and not from the atoms' moves.", "The electrons with a U may settle in several states, and this is the lowest that a search found in this cell.", "The crystal has moments on Ru, which has no U, and in our tests on such compounds the gap in r²SCAN+U was typically a third of HSE06's."]}}